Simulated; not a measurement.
{"formula": "Pd6Au5Ga", "space_group": "Immm", "property": "optical response and colour of a metal", "method": {"name": "r²SCAN", "program": "dft", "known_error": "In our tests on 21 metals, its reflectance near 633 nm missed the measured one by 4 percentage points in the median, but by 19 to 28 in copper, TiN and AuAl₂, and in an earlier test by 38 in VN."}, "notes": ["The spectrum is that of independent particles, without local fields or spin–orbit coupling. The free electrons' damping isn't calculated, but taken as 0.1 eV. The transitions between bands are smeared by 0.1 eV, and their lifetimes, which would smooth peaks and dips, are left out.", "A reflectance is a flat surface's at normal incidence, and the colour is that of its mirror reflection in daylight. They and ε are means over polarisations. The film is free-standing and has that mean ε, and the sunlight is AM1.5G. The sphere is far smaller than the wavelength, and a value for a range is a mean over photon energy.", "r²SCAN puts the filled d bands of Au too high, so any transitions from them begin too low, in a true metal by some tenths of an eV.", "The lowest plasmon is taken as the first energy at which ε₁ rises through zero with an ε₂ under 2, or under 5 if that zero is sharp."], "values": {"unscreened_plasma_energy_of_free_electrons_eV": 5.51, "polarisation_of_plasmon_and_onset": "none, as they are those of the mean ε", "lowest_plasmon_eV": null, "interband_onset_eV": null, "reflectance_percent": {"450 nm": 54, "550 nm": 60, "633 nm": 63, "650 nm": 64}, "permittivity_at_633_nm": {"ε1": -8.7, "ε2": 18}, "interband_ε2": {"0.5 eV": 26, "0.75 eV": 31, "1 eV": 34, "1.25 eV": 31, "1.5 eV": 30, "2 eV": 17, "3 eV": 9.6, "5 eV": 5.1}, "plasmonic_quality_−ε1/ε2_at_633_nm": 0.48, "colour_CIELAB": {"L*": 82, "a*": 0, "b*": 6, "C*": 6}, "sunlight_absorbed_by_an_opaque_piece_percent": 36, "daylight_through_a_10_nm_film_percent": 27, "width_of_hyperbolic_range_eV": 0.0, "absorption_of_a_small_sphere_in_water_um2_per_um3": {"400 to 700 nm": 20, "700 to 1350 nm": 4.5}, "mean_interband_ε2_from_800_to_2500_nm": 31}, "structure": {"cell": {"a": 4.357, "b": 6.835, "c": 12.87}, "sites": [["Pd", "4g", 0, 0.2823, 0], ["Pd", "8l", 0, 0.2315, 0.3428], ["Au", "2b", 0, 0.5, 0.5], ["Au", "4i", 0, 0, 0.1596], ["Au", "4j", 0.5, 0, 0.3172], ["Ga", "2c", 0.5, 0.5, 0]], "relaxed_in": "r²SCAN", "starting_structure": "a calculated one from the Alexandria database"}, "ground_state": {"method": "r²SCAN", "program": "dft", "energy_above_hull_meV_per_atom": 0, "magnetic_order": "none"}, "notes_on_the_results": {"notes": ["The mean ε₁ first rises through zero at 4.95 eV, but with an ε₂ of 5.2 that is too damped to count as a plasmon. The mean ε has no plasmon up to 24 eV.", "Up to 8 eV, the mean ε₂ of the transitions between bands has a local peak of 34 at 1.0 eV. It is already over 1 at 0.3 eV, the lowest energy that is looked at, so no onset is given.", "At 633 nm, depending on the polarisation, it reflects 64% along a, 61% along b and 64% along c, a contrast of 4 points by the unrounded values.", "The absorption of a small sphere of it in water has no strong, clear peak between 0.5 and 5 eV, but rises to 70 μm² per μm³ by 5 eV. The sphere's plasmon needs ε₁ near −3.5 and a small ε₂.", "From 6.82 eV to 8 eV, the highest that is looked at, ε₁ is negative for one polarisation and positive for another, and that is the widest of several such stretches. But to count as hyperbolic it has to be larger in size than ε₂ in both, and no such range is 0.05 eV wide. Within that stretch it comes nearest at 6.96 eV, where ε is 0.12 + 4.7i along a, 0.55 + 5.0i along b and −0.24 + 4.9i along c."]}, "run_times": {"this_property": ["r²SCAN single point with independent-particle optics (12 atoms, 320 k-points, 160-point k-mesh for the optics, 198 bands, k·p interpolation between the k-points): 3.8 min on 4 vCPUs (AMD EPYC)."]}}